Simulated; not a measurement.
{"formula": "ScTi3", "space_group": "Pmm2", "property": "altermagnetism and spin splitting", "method": {"name": "r²SCAN", "program": "dft", "known_error": "Its classing of a given order agreed with a second analysis for all 137 antiferromagnets in our tests, so it is as sure as the calculated order and structure."}, "caution": "The crystal's structure or ground state is in some doubt; see the notes after the results.", "structure": {"cell": {"a": 3.021, "b": 4.735, "c": 5.28}, "sites": [["Sc", "1a", 0, 0, 0], ["Ti", "1b", 0, 0.5, 0.3402], ["Ti", "1c", 0.5, 0, 0.4984], ["Ti", "1d", 0.5, 0.5, 0.811]], "relaxed_in": "r²SCAN", "starting_structure": "a calculated one from the Alexandria database"}, "values": {"is_altermagnet": false, "largest_spin_moment_within_a_sphere_μB": 0.47}, "ground_state": {"method": "r²SCAN", "program": "dft", "energy_above_hull_meV_per_atom": 78, "magnetic_order": "antiferromagnetic"}, "notes_on_the_results": {"notes": ["In the calculated order, spins are opposed in all of the Ti3–Ti3 pairs at 3.02 Å. An element's sites are numbered as they come in the structure. The real crystal's pattern can be another.", "It isn't an altermagnet, since a translation takes one spin's atoms to the other's, which makes the two spins' bands the same at every k-point. None of the orders that were searched is one.", "The remaining notes are on the crystal's structure and ground state.", "DFT often gives a metal weak moments that the real one lacks, so this one's may not be real."]}}